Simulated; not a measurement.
{"formula": "ScP3O9", "space_group": "Cc", "property": "Bader charges", "method": {"name": "r²SCAN, with Bader's analysis of the density", "program": "our DFT code", "known_error": "In our tests on over 100 crystals, our DFT code's and VASP's mean charges of an element differed by 0.01 e in the median, and by about 0.3 e at most, in perchlorates, where our DFT code's match a calculation with all the electrons."}, "notes": ["Sites are numbered by element in the order of the structure's list, and are given only where an element's atoms differ by 0.05 e or more.", "A Bader charge is not an oxidation state: in a salt it's usually smaller, and in an alloy it also counts how the atoms share the space.", "Our own script averages the atoms' charges, and gives any maximum of the density on a bond between two like atoms of a non-metal or metalloid to those atoms.", "The remaining notes are on the crystal's structure and ground state.", "The gap in r²SCAN is typically 20 to 30% too narrow, by our tests."], "caution": "The crystal's structure or ground state is in some doubt; see the notes after the results.", "structure": {"cell": {"a": 13.619, "b": 6.569, "c": 9.718, "beta": 127.13}, "sites": [["Sc", "4a", 0, 0.2358, 0], ["P", "4a", 0.1439, 0.1044, 0.829], ["P", "4a", 0.2417, 0.4329, 0.7285], ["P", "4a", 0.3543, 0.0851, 0.6691], ["O", "4a", 0.0397, 0.1228, 0.8393], ["O", "4a", 0.1285, 0.0444, 0.2018], ["O", "4a", 0.1536, 0.4182, 0.0952], ["O", "4a", 0.1709, 0.323, 0.7908], ["O", "4a", 0.2599, 0.2615, 0.6295], ["O", "4a", 0.2692, 0.067, 0.0145], ["O", "4a", 0.3621, 0.4905, 0.3824], ["O", "4a", 0.3974, 0.0217, 0.3318], ["O", "4a", 0.4488, 0.1678, 0.653]], "relaxed_in": "r²SCAN", "starting_structure": "a calculated one from the Materials Cloud three-dimensional crystals database, as copied in the data set Massive Atomic Diversity"}, "values": {"mean_charges_e": {"Sc": 2.26, "P": 3.91, "O": -1.55}, "charges_of_unlike_sites_e": {"O1": -1.52, "O2": -1.53, "O3": -1.52, "O4": -1.61, "O5": -1.61, "O6": -1.61, "O7": -1.53, "O8": -1.53, "O9": -1.52}, "mean_basin_volumes_Å3": {"Sc": 8.4, "P": 2.8, "O": 16.9}}, "ground_state": {"method": "r²SCAN", "program": "our DFT code", "energy_above_hull_meV_per_atom": 8, "magnetic_order": "none"}, "notes_on_the_results": {"notes": ["The basins leave out 3% of the cell, where the density is under 0.001 electrons per bohr³.", "The remaining notes are on the crystal's structure and ground state.", "The crystal lies 8 meV per atom above another structure of this formula, one from the Materials Project in space group I-43d."]}, "run_times": {"this_property": ["Our DFT code, r²SCAN single point with Bader charges (26 atoms, 120 k-points): 29 s on 16 vCPUs (AMD EPYC)."]}}